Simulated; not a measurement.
{"formula": "Lu5Y11O24", "space_group": "P1", "property": "relaxed structure and formation energy", "method": {"name": "r²SCAN", "program": "dft", "known_error": "On oxides and halides in our tests, it missed measured formation enthalpies by 0.07 eV per atom and volumes by 1% on average. Its competing phases and elements may have used any of our builds. Put on one zero, their energies agreed within 0.13 meV per atom in nine of ten, but about one magnetic run in fifty ended in another state."}, "notes": ["A learned potential took the relaxation's first steps, and DFT finished it. No distortion of lower symmetry was looked for, except any that an order of spins or orbitals brings, so the crystal may be unstable against one.", "The hull is built from a list of measured and predicted phases of these elements, in the same method. Most of those were relaxed by a learned potential and then loosely by DFT, which in a few left the potential's cell as it was.", "In our tests the cohesive energies of 22 transition metals missed by 0.4 eV per atom on average, and a compound carries its elements' errors in proportion.", "A label such as Lu1 counts that element's sites, in the structure's order.", "The formation energy is relative to hcp Lu (ferromagnetic in r²SCAN, unlike the real metal; the moments lower that metal by about 25 meV per Lu atom), hcp Y (ferromagnetic in r²SCAN, unlike the real metal; the moments lower that metal by about 40 meV per Y atom) and O₂ molecules.", "Our list of phases has no other structure of this formula, so none was compared.", "The gap in r²SCAN is typically 20 to 30% too narrow, by our tests."], "values": {"formation_energy_eV_per_atom": -3.866, "energy_above_hull_meV_per_atom": 2, "cohesive_energy_eV_per_atom": 7.24, "band_gap_eV": 4.46, "gap_is_direct": true, "least_direct_gap_eV": 4.46, "density_g_per_cm3": 6.36, "volume_Å3_per_atom": 14.6, "magnetic_order": "none", "dimensions_of_bonding": 3, "is_polar": true, "nearest_neighbours_Å": {"Lu–O": 2.2, "Y–O": 2.23}, "neighbours": {"Lu1, Lu2, Lu3, Lu4 and Lu5": "6 O at 2.20 to 2.32 Å", "Y1, Y2, Y3, Y4, Y5, Y6, Y7, Y8, Y9, Y10 and Y11": "6 O at 2.23 to 2.35 Å", "O1, O3, O4, O13, O14 and O23": "2 Lu at 2.20 to 2.32 Å and 2 Y at 2.24 to 2.28 Å", "O2, O5, O16 and O19": "4 Y at 2.24 to 2.33 Å", "O6 and O17": "2 Lu at 2.21 to 2.24 Å and 2 Y at 2.30 to 2.34 Å", "O7, O10, O11, O15, O18, O20, O22 and O24": "1 Lu at 2.20 to 2.22 Å and 3 Y at 2.24 to 2.35 Å", "O8": "3 Lu (1 at 2.20, 1 at 2.23 and 1 at 2.31 Å) and 1 Y at 2.28 Å", "O9, O12 and O21": "3 Y at 2.23 to 2.27 Å and 1 Lu at 2.29 to 2.32 Å"}, "shortest_distances_of_other_pairs_Å": {"Lu–Y": 3.46, "Y–Y": 3.48, "Lu–Lu": 3.49}, "lowest_mixture_of_other_formulas": [{"formula": "Y2O3", "space_group": "Ia-3", "share_of_atoms": 0.688, "formation_energy_eV_per_atom": -3.871, "structure_is_from": "the Materials Project"}, {"formula": "Lu2O3", "space_group": "Ia-3", "share_of_atoms": 0.312, "formation_energy_eV_per_atom": -3.86, "structure_is_from": "the Materials Project"}], "energy_above_that_mixture_meV_per_atom": 2}, "structure": {"cell": {"a": 9.115, "b": 9.115, "c": 9.115, "alpha": 109.45, "beta": 109.45, "gamma": 109.4}, "sites": [["Lu", "1a", 0, 0, 0], ["Lu", "1a", 0.0328, 0.2825, 0.8169], ["Lu", "1a", 0.2815, 0.8155, 0.0325], ["Lu", "1a", 0.4669, 0.7828, 0.7516], ["Lu", "1a", 0.5298, 0.2812, 0.3147], ["Y", "1a", 0.2167, 0.2501, 0.5328], ["Y", "1a", 0.2493, 0.5306, 0.283], ["Y", "1a", 0.2503, 0.0333, 0.7861], ["Y", "1a", 0.4978, 0.5647, 0.0641], ["Y", "1a", 0.4998, 0.0636, 0.5643], ["Y", "1a", 0.717, 0.7511, 0.5342], ["Y", "1a", 0.7473, 0.0324, 0.2807], ["Y", "1a", 0.7506, 0.5329, 0.7824], ["Y", "1a", 0.782, 0.3127, 0.0326], ["Y", "1a", 0.9677, 0.7827, 0.2491], ["Y", "1a", 0.9994, 0.5007, 0.5035], ["O", "1a", 0.0117, 0.2587, 0.0535], ["O", "1a", 0.0208, 0.5737, 0.2941], ["O", "1a", 0.0229, 0.763, 0.0204], ["O", "1a", 0.2082, 0.7625, 0.7557], ["O", "1a", 0.2177, 0.9899, 0.513], ["O", "1a", 0.2339, 0.5641, 0.0402], ["O", "1a", 0.2641, 0.5053, 0.5282], ["O", "1a", 0.2806, 0.0761, 0.058], ["O", "1a", 0.2895, 0.3028, 0.8152], ["O", "1a", 0.477, 0.486, 0.2706], ["O", "1a", 0.4789, 0.3035, 0.5402], ["O", "1a", 0.4873, 0.8014, 0.512], ["O", "1a", 0.5052, 0.0184, 0.3097], ["O", "1a", 0.5179, 0.7932, 0.0088], ["O", "1a", 0.5205, 0.0599, 0.8253], ["O", "1a", 0.7062, 0.52, 0.0094], ["O", "1a", 0.7186, 0.7767, 0.7992], ["O", "1a", 0.7342, 0.262, 0.2416], ["O", "1a", 0.7602, 0.8047, 0.3249], ["O", "1a", 0.7842, 0.2921, 0.7715], ["O", "1a", 0.7892, 0.5424, 0.5531], ["O", "1a", 0.9763, 0.27, 0.5562], ["O", "1a", 0.9788, 0.0036, 0.7436], ["O", "1a", 0.9885, 0.0451, 0.2478]], "relaxed_in": "r²SCAN", "before_relaxation": {"source": "a guess, made by putting other elements into another crystal's structure, and relaxing or resizing it with learned potentials", "space_group": "P1", "cell": {"a": 9.112, "b": 9.114, "c": 9.114, "alpha": 109.45, "beta": 109.46, "gamma": 109.42}, "sites": [["Lu", "1a", 0, 0, 0], ["Lu", "1a", 0.0322, 0.282, 0.8166], ["Lu", "1a", 0.2804, 0.8145, 0.0323], ["Lu", "1a", 0.4673, 0.7825, 0.752], ["Lu", "1a", 0.5289, 0.2805, 0.3139], ["Y", "1a", 0.2166, 0.2499, 0.5332], ["Y", "1a", 0.2493, 0.5301, 0.2833], ["Y", "1a", 0.2503, 0.0326, 0.7868], ["Y", "1a", 0.4972, 0.5645, 0.064], ["Y", "1a", 0.4996, 0.0632, 0.5641], ["Y", "1a", 0.7174, 0.7512, 0.5345], ["Y", "1a", 0.7464, 0.0323, 0.2805], ["Y", "1a", 0.75, 0.5327, 0.7821], ["Y", "1a", 0.7819, 0.3125, 0.0327], ["Y", "1a", 0.9676, 0.7828, 0.2493], ["Y", "1a", 0.9993, 0.5007, 0.5039], ["O", "1a", 0.0115, 0.2581, 0.0531], ["O", "1a", 0.0209, 0.5737, 0.2942], ["O", "1a", 0.0223, 0.7624, 0.0202], ["O", "1a", 0.2076, 0.7615, 0.7561], ["O", "1a", 0.2175, 0.9894, 0.5133], ["O", "1a", 0.2339, 0.5637, 0.0402], ["O", "1a", 0.2644, 0.5052, 0.5287], ["O", "1a", 0.28, 0.0752, 0.0583], ["O", "1a", 0.2892, 0.3021, 0.8156], ["O", "1a", 0.4772, 0.4856, 0.2708], ["O", "1a", 0.4782, 0.3028, 0.5395], ["O", "1a", 0.4875, 0.8011, 0.512], ["O", "1a", 0.5043, 0.0178, 0.3092], ["O", "1a", 0.5173, 0.793, 0.0086], ["O", "1a", 0.5207, 0.059, 0.8256], ["O", "1a", 0.7056, 0.52, 0.0095], ["O", "1a", 0.7185, 0.7769, 0.799], ["O", "1a", 0.7337, 0.2619, 0.2414], ["O", "1a", 0.7596, 0.8053, 0.3251], ["O", "1a", 0.7839, 0.2919, 0.7718], ["O", "1a", 0.7889, 0.5418, 0.5531], ["O", "1a", 0.9765, 0.2701, 0.5567], ["O", "1a", 0.9791, 0.0034, 0.7439], ["O", "1a", 0.9885, 0.0447, 0.2474]]}}, "notes_on_the_results": {"notes": ["Through its 6 O, Lu1 shares edges with 2 Lu and 4 Y, and corners with 2 Lu (Lu–O–Lu 127 to 128°) and 4 Y. Through their 6 O, Lu2, Lu4 and Lu5 each share edges with 1 Lu and 5 Y, and corners with 1 Lu (Lu–O–Lu 127 to 128°) and 5 Y. Through its 6 O, Lu3 shares edges with 3 Lu and 3 Y, and corners with 1 Lu (Lu–O–Lu 128°) and 5 Y. Through its 6 O, each Y shares edges with 1 to 4 Lu and 2 to 5 Y, and corners with 1 to 3 Lu and 3 to 5 Y (Y–O–Y 122 to 126°).", "The relaxed crystal is itself among the listed phases, one built by analogy with a form of Tm₅Y₁₁O₂₄.", "No moments survive from a start with parallel spins.", "The band gap is direct, at Γ. The valence bands are as high at a point near k = (0.17, 0.12, −0.13), to within 0.01 eV. Here k is in the reciprocal axes of the conventional cell."]}, "run_times": {"relaxation_and_ground_state": ["The learned potential PET-MAD, first guess at the structure, which DFT may not use (40 atoms): 11 s on 4 vCPUs (AMD EPYC).", "r²SCAN single point, 2 runs (40 atoms): 51 s (3×3×3 k-mesh, spin-polarised) and 56 s (4×4×4 k-mesh) on 16 vCPUs (AMD EPYC).", "r²SCAN relaxation (40 atoms, 3×3×3 k-mesh, 4 steps): 40 s on 16 vCPUs (AMD EPYC).", "r²SCAN single point with band energies, 2 runs (40 atoms, 3×3×3 k-mesh): 41 s (bands at 22 k-points) and 79 s (bands at 80 k-points) on 16 vCPUs (AMD EPYC).", "Together these used 72 vCPU-minutes."]}}